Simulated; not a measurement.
{"formula": "V5Mo4Co", "space_group": "P4/mmm", "property": "magnetic ground state among collinear orders", "method": {"name": "r²SCAN", "program": "dft", "known_error": "On metals of V to Ni other than oxides and halides in our tests, it told rightly whether a magnet has a net moment or is an antiferromagnet in 82 of 96, made strong magnets' net moments 14% too large on average, and gave moments to 13 of 22 that have no magnetic order. Its competing phases and elements may have used any of our builds. Put on one zero, their energies agreed within 0.13 meV per atom in nine of ten, but about one magnetic run in fifty ended in another state."}, "notes": ["The moments are spins alone, and a site's is that within a sphere whose radius is about 0.4 of its atom's shortest bond.", "A label such as V2 counts that element's sites, in the structure's order.", "The polarisation is averaged over about 0.1 eV.", "Moments that are too large can reverse the polarisation's sign, as they do in iron.", "r²SCAN puts the magnetic metals Cr, Fe and Co too low in energy beside many of their compounds, so one that has been made can seem unstable, most of all where that element is among its competing phases.", "In our tests r²SCAN made most magnetic metals' net moments too large, a few by over half. A weak moment can be several times too large, and even a large one may not be real."], "caution": "Some of these results are doubtful; see the notes after them.", "structure": {"cell": {"a": 3.04, "c": 15.01}, "sites": [["V", "1a", 0, 0, 0], ["V", "2g", 0, 0, 0.2053], ["V", "2g", 0, 0, 0.4064], ["Mo", "2h", 0.5, 0.5, 0.102], ["Mo", "2h", 0.5, 0.5, 0.307], ["Co", "1d", 0.5, 0.5, 0.5]], "relaxed_in": "r²SCAN", "starting_structure": "a calculated one from the Alexandria database"}, "values": {"magnetic_order": "ferromagnetic", "kind_of_order_is_decided_in_this_method": false, "net_moment_μB_per_formula_unit": 1.43, "magnetisation_T": 0.12, "site_moments_μB": {"V2": -0.05, "V3": 0.1, "Co": 1.51}, "spin_polarisation_at_fermi_level_percent": 24, "list_of_orders": [{"order": "parallel spins", "energy_meV_per_magnetic_atom": 0}, {"order": "spins opposed in none of the Co–Co pairs at 3.04 Å and all at 15.01 Å", "energy_meV_per_magnetic_atom": 0.9}, {"order": "spins opposed in 1/4 of the Co–Co pairs at 3.04 Å and none at 15.01 Å", "energy_meV_per_magnetic_atom": 21}, {"order": "spins opposed in half of the Co–Co pairs at 3.04 Å and none at 15.01 Å", "energy_meV_per_magnetic_atom": 32}, {"order": "spins opposed in all of the Co–Co pairs at 3.04 Å and all at 15.01 Å", "energy_meV_per_magnetic_atom": 56}]}, "ground_state": {"method": "r²SCAN", "program": "dft", "energy_above_hull_meV_per_atom": 36}, "notes_on_the_results": {"notes": ["By their coarse meshes of k-points, the list's energies can be several meV off.", "The magnetic order is undecided, since the lowest states are too close to rank with confidence. One of them has opposed spins and no net moment, and the values are for another.", "This is the lowest state found from 16 collinear starts. The list's distances and energies, per Co, are from rougher runs with fewer k-points, on the structure relaxed from parallel spins. With the full k-points, and relaxed only where that promised a gain, the best other state lies within 0.1 meV per Co of it. The list leaves out further states, from +45 up."]}}